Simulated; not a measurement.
{"series": "SiI2* → SiI* + I* on TaSi₂(10-12)", "what_changes": "the layer that covers the face", "about": "These values are gathered from the members' own records, and the series may have further members that aren't given here. A pair of members is compared in the methods that have both. The methods disagree on it if two put it in opposite orders, each by more than any stated margin, and it's otherwise too close to tell if one is within that margin. Signs are counted likewise. A percentage is null where the mean size is within the margin. Agreement between methods doesn't show that they're right.", "quantities": [{"quantity": "the top above the free molecule, in eV", "methods_and_checks": ["Plane-wave PAW DFT. rev-vdW-DF2 made the structures and vibrations, from starts that learned potentials proposed, and r²SCAN+rVV10, optB88-vdW and RPBE are single points on those structures. optB88-vdW is close kin to rev-vdW-DF2, so their agreement shows little. RPBE has no dispersion, so it binds large fragments too weakly, to the slab and to each other. A star marks what is adsorbed. Energies are electronic, with no zero-point energy unless they say so. PET-MAD ran with D3 dispersion. A covered cell keeps its whole layer, and no barrier to getting through that is counted. Against 15 barriers of small molecules on Ru, Rh, Ir and NiAl, derived from measurements (three are those of functionals that match molecular beams, one of them RPBE), the mean absolute error was 0.41 eV (46% of the mean size) in rev-vdW-DF2, 0.50 (55%) in r²SCAN+rVV10, 0.35 (39%) in optB88-vdW and 0.16 (18%) in RPBE. On average rev-vdW-DF2 put the 7 from the gas 0.56 eV (77%) too low, the 5 splittings on the surface 0.29 eV (31%) too low and the 3 recombinations 0.28 eV (22%) too high. In rev-vdW-DF2, 29 differences between them of over 0.2 eV (0.87 on average) were 58% off, and 86% had the right sign. So rev-vdW-DF2 missed our pass mark (0.2 eV and 25%, with differences under 50% off and 85% right in sign). RPBE met it. Trends between faces are barely tested. No measured case had a halogen, a precursor or a large ligand, or was on Mo or a silicide. That check is of clean faces. Among spectators only two values were checked, water's binding among O on Ru and CO's barrier to burning among O on Rh (with 0.44 of a layer, against the measured 0.5), and the mean absolute error was 0.18 eV (20% of the mean size) in rev-vdW-DF2, 0.33 (37%) in r²SCAN+rVV10, 0.18 (21%) in optB88-vdW and 0.27 (30%) in RPBE. These are too few for a pass."], "members": [{"member": "none", "rev-vdW-DF2": -2.27, "r²SCAN+rVV10": -2.54, "optB88-vdW": -2.18, "RPBE": -1.32}, {"member": "Si*, 24 in the cell, or 15.7 a nm²", "note": "Its own record lists doubts. ", "r²SCAN+rVV10": -2.37, "optB88-vdW": -1.93, "RPBE": -1.08}]}]}